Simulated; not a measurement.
{"formula": "Tb3ONSe2", "space_group": "C2/m", "property": "point defect", "of": {"defect": "Tb vacancy", "site": ["Tb", "4i", 0.1943, 0, 0.675]}, "method": {"name": "DD-RSH-CAM supercell at one k-point, with the atoms held where r²SCAN left them after a search in PBEsol, and corrected for its size", "program": "VASP 6.6.1, with our DFT code for the band gap and the permittivities, and pydefect 0.10.1 for the correction"}, "notes": ["VASP then ran DD-RSH-CAM on seven of the defect's structures and on the perfect cell, with the atoms held. Those are the states that were stable in r²SCAN or might become so, and the hybrid hasn't tested any other charge. The valence-band top is the perfect cell's highest level, moved by r²SCAN's step from its k-point to the true top, and the gap of 3.3 eV is DD-RSH-CAM's by our DFT code. The 4f electrons of Tb are held in the core, so any band edge, level or trapping that they would bring is left out. DD-RSH-CAM's share of exact exchange falls from 100% at short range to 16% at long range, which is the inverse of the crystal's electronic permittivity, and is half way between at 0.4 Å.", "At a charge of −1 or above, the vacancy's holes can bond the anions around it in many ways. So further starting structures brought those anions together, or moved one towards the empty site. The most promising new structures, if any, were also relaxed in r²SCAN, and count where it finds them clearly lower. A still lower one isn't ruled out. A real Tb ion may take a hole itself, and turn tetravalent, so a state or level that has holes on other atoms may not be real.", "Only the nearest neighbours are listed, so longer bonds may be left out.", "In our tests on nine oxides of Zn, Cd or main-group metals, DD-RSH-CAM's gap was always wider than the measured one, by 0.7 eV on average. So this gap may be too wide, and levels may lie nearer one edge or both than is given.", "The remaining notes are on the crystal's structure and ground state.", "Tb is calculated as trivalent, with its 4f electrons held in the core, so their moment and levels are left out. Its PAW file is pslibrary's, regenerated with an added f projector that was set by agreement with VASP.", "Tb's filled 4f level can really lie above the anions' bands, and narrow the gap greatly.", "The gap in r²SCAN is usually too narrow, unless a real 4f level lies inside it."], "caution": "Some of these results are doubtful; see the notes after them.", "values": {"host_band_gap_eV": 3.29, "stable_charges": null, "transition_levels": [{"charges": "+3/+1", "above_valence_band_eV": 0.68, "below_conduction_band_eV": 2.61}, {"charges": "+1/-2", "above_valence_band_eV": null, "below_conduction_band_eV": null}, {"charges": "-2/-3", "above_valence_band_eV": 1.72, "below_conduction_band_eV": 1.56}]}, "structure": {"cell": {"a": 15.548, "b": 3.914, "c": 9.753, "beta": 98.17}, "sites": [["Tb", "4i", 0.0476, 0, 0.2586], ["Tb", "4i", 0.1943, 0, 0.675], ["Tb", "4i", 0.3926, 0, 0.0555], ["O", "4i", 0.4627, 0, 0.8623], ["N", "4i", 0.0952, 0, 0.811], ["Se", "4i", 0.2141, 0, 0.1497], ["Se", "4i", 0.3702, 0, 0.5289]], "relaxed_in": "r²SCAN", "starting_structure": "a calculated one from the Materials Project"}, "ground_state": {"method": "r²SCAN", "program": "our DFT code", "energy_above_hull_meV_per_atom": 2, "magnetic_order_without_4f_moments": "none"}, "notes_on_the_results": {"notes": ["Charges from +3 to −3 were calculated, in a supercell of 56 atoms whose images lie 9.7 Å apart. There, at one mean-value k-point, away from Γ, VASP relaxed 35 defect structures with PBEsol, and then, with r²SCAN, the best at each charge that the defect held. A relaxation stops, often at its first step in the second functional, once it is predicted to gain under 4 meV more in the first or 8 meV in the second, and that gain is counted. One that runs out of steps may have up to 50 meV left. The size correction (after Kumagai and Oba) uses a static permittivity of 13.0 to 16.6 by axis. Of three sites it is on the one that is lowest at a charge of −3, by 0.64 and 1.51 eV in PBEsol. Its other charges were started only there, and on another site its levels may differ.", "The study in r²SCAN has these doubts. The closed shell at a charge of −1 came out unstable beside a stable open one, from whose structure it wasn't started. So a lower form or spin of it may have been missed, and its energy and levels aren't settled. That charge may be the lowest in mid-gap, so the energy there isn't settled. The hybrid ran only on its structures, so a level beside a charge of −1 isn't settled here either.", "As the Fermi level rises through the gap, the defect's charge seems to go from +3 to +1, then −2, then −3. (+3/+1) lies 0.68 eV above the valence-band top and 2.61 eV below the conduction-band bottom. It takes more than one electron at once, but there the charge +2 lies 0.07 eV higher, so near that a negative U isn't shown. (+1/−2) isn't settled, and came out 1.54 eV above the valence-band top and 1.75 eV below the conduction-band bottom. It takes more than one electron at once (negative U), and there the charge 0 lies 0.05 eV higher and −1 lies 0.21 eV higher. (−2/−3) lies 1.72 eV above the valence-band top and 1.56 eV below the conduction-band bottom.", "Counting from the valence-band top, the study from r²SCAN's energies, in HSE06's gap of 2.9 eV, has (+3/+2) at 0.36 eV; (+2/+1) at 0.39 eV; (+1/−2) at 1.24 eV; (−2/−3) at 1.44 eV. That puts (+3/+2) 2.57 eV, (+2/+1) 2.55 eV, (+1/−2) 1.69 eV and (−2/−3) 1.49 eV below HSE06's conduction-band bottom. Not all of that study's levels are settled.", "At a charge of −3, its nearest N (at first 2.17 Å away) moves about 0.4 Å outwards. At a charge of −2, with one unpaired electron and 76% of the atoms' spin on one N, its nearest N (at first 2.17 Å away) moves about 0.25 Å outwards. At a charge of +1, one Se atom nearby moves 2.4 Å, into the empty site, and then has 1 N at 1.81 Å and 1 Se at 2.67 Å. At a charge of +3, one Se atom nearby moves 3.1 Å, into the empty site, and then has 1 N at 1.72 Å and 1 Se at 2.50 Å.", "At a charge of +2, DD-RSH-CAM leaves a force of 1.0 eV/Å, net of any in the perfect cell, on an atom of a localised state that misses being stable by 0.07 eV, so that state might gain up to some tenths of an eV by relaxing."], "on_the_method": {"known_error": "This sort of defect wasn't checked systematically, but donors' levels deeper than 0.1 eV were 0.4 eV from measured ones on average, and anion vacancies' 0.2 eV."}}, "run_times": {"this_property": ["Our DFT code, r²SCAN DFPT permittivity and Born charges with their ground state (14 atoms, 60 k-points, 768-point k-mesh for the field's response in a reduced basis): 12 min on 16 vCPUs (AMD EPYC).", "Our DFT code, RPA@r²SCAN dielectric matrix at one q-point with its ground state (14 atoms, 3 k-points, 1,225 empty bands, 150 eV screening cutoff): 38 s on 16 vCPUs (Intel Xeon).", "Our DFT code, DD-RSH-CAM single point (14 atoms, 36 k-points): 2.4 min on 16 vCPUs (Intel Xeon).", "Our DFT code, DD-RSH-CAM's screened stand-in single point with band energies (14 atoms, 36 k-points, bands at 2 k-points): 3.1 min on 16 vCPUs (Intel Xeon).", "Our DFT code, r²SCAN single point (14 atoms, 36 k-points): 11 s on 4 vCPUs (AMD EPYC).", "Our DFT code, HSE06 single point with band energies (14 atoms, 36 k-points, bands at 2 k-points): 2.6 min on 16 vCPUs (AMD EPYC).", "Our DFT code, r²SCAN single point with band energies (14 atoms, 81 k-points, bands at 4 k-points): 24 s on 4 vCPUs (AMD EPYC).", "Our DFT code, r²SCAN DFPT Γ-point phonons, permittivity and Born charges with their ground state (14 atoms, 60 k-points, 768-point k-mesh for the field's response in a reduced basis): 24 min on 16 vCPUs (AMD EPYC).", "pydefect, finite-size charge corrections, 47 runs: 2 to 3 s each on 4 vCPUs, summing to 99 s.", "Its runs, timed or not, include those on the perfect crystal, and the semilocal search for the defect's structures."]}}